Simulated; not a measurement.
{"formula": "BiSe2", "space_group": "C2/m", "property": "point defect", "of": {"defect": "Se vacancy", "site": ["Se", "4i", 0.3903, 0, 0.9299]}, "method": {"name": "HSE06 supercell at one k-point, with the atoms held where r²SCAN+rVV10 left them after a search in PBEsol, and corrected for its size", "program": "VASP 6.6.1, with our DFT code for the band gap and the permittivities, and pydefect 0.10.1 for the correction", "known_error": "Seven anion vacancies' levels were 0.5 eV from measured ones on average."}, "notes": ["The remaining notes are on the crystal's structure and ground state.", "The ground state's two gaps alone don't show whether spin–orbit coupling has inverted the bands.", "Without spin–orbit coupling, the gap in r²SCAN+rVV10 of a compound of Pb, Bi or Po can be far wider than the real one, as it is in PbTe and Bi₂Te₃.", "With spin–orbit coupling a gap in r²SCAN+rVV10 is usually too narrow, unless the bands are inverted, so it needn't be nearer the real one than the gap without."], "caution": "The crystal's structure or ground state is in some doubt; see the notes after the results.", "values": {"host_band_gap_eV": 1.03, "stable_charges": [0], "transition_levels": []}, "structure": {"cell": {"a": 11.213, "b": 4.103, "c": 8.035, "beta": 107.4}, "sites": [["Bi", "4i", 0.1013, 0, 0.3275], ["Se", "4i", 0.351, 0, 0.3911], ["Se", "4i", 0.3903, 0, 0.9299]], "relaxed_in": "r²SCAN+rVV10", "starting_structure": "a calculated one from the Alexandria database"}, "ground_state": {"method": "r²SCAN+rVV10", "program": "our DFT code", "energy_above_hull_meV_per_atom": 37, "magnetic_order": "none"}, "notes_on_the_results": {"notes": ["Charges from +2 to −2 were calculated, in a supercell of 48 atoms whose images lie 11.5 Å apart. There, at one mean-value k-point, away from Γ, VASP relaxed eight defect structures with PBEsol, and then, with r²SCAN+rVV10, the best at each charge that the defect held. A relaxation stops, often at its first step in the second functional, once it is predicted to gain under 4 meV more in the first or 8 meV in the second, and that gain is counted. One that runs out of steps may have up to 50 meV left. The size correction (after Kumagai and Oba) uses a static permittivity of 13 to 93 by axis. Of two sites it is on the one that is lowest at a charge of 0, by 0.64 eV in PBEsol. Its other charges were started only there, and on another site its levels may differ.", "VASP then ran HSE06 on one of the defect's structures and on the perfect cell, with the atoms held. Those are the states that were stable in r²SCAN or might become so, and the hybrid hasn't tested any other charge. The valence-band top is the perfect cell's highest level, moved by r²SCAN's step from its k-point to the true top, and the gap of 1.0 eV is HSE06's by our DFT code. These values leave out spin–orbit coupling, which narrows the ground state's gap by 0.50 eV.", "The defect is neutral at every Fermi level, with no level found in the gap. No positive state was found to be stable in the gap. No negative state was found to be stable in the gap.", "Counting from the valence-band top, the study from r²SCAN+rVV10's energies, in the same gap, has no level in the gap.", "At a charge of 0, its nearest Se (at first 2.38 Å away) moves about 0.2 Å inwards.", "The remaining notes are on the crystal's structure and ground state.", "The crystal's relaxation moved far from the starting structure.", "The crystal's relaxation began in space group P-1 with 6 atoms in the primitive cell, and ended within 0.03 Å of the higher symmetry of space group C2/m.", "Another structure of this formula, one from the Materials Project in space group C2/m too but with its atoms arranged differently, lies 22 meV per atom below the crystal."]}, "run_times": {"this_property": ["Our DFT code, r²SCAN single point, 2 runs (6 atoms): 9 s (64 k-points) and 16 s (216 k-points) on 4 vCPUs (AMD EPYC).", "Our DFT code, r²SCAN single point with band energies (6 atoms, 160 k-points, bands at 371 k-points): 13 s on 16 vCPUs (AMD EPYC).", "Our DFT code, r²SCAN single point with band energies, 4 runs (6 atoms, 160 k-points): from 15 s (bands at 45 k-points) to 19 s (bands at 15 k-points) on 4 vCPUs (AMD EPYC), summing to 71 s.", "Our DFT code, HSE06 single point with band energies (6 atoms, 105 k-points, bands at 8 k-points): 3.0 min on 16 vCPUs (AMD EPYC).", "Our DFT code, r²SCAN single point with band energies (6 atoms, 120 k-points, bands at 4 k-points): 11 s on 4 vCPUs (AMD EPYC).", "Our DFT code, r²SCAN DFPT Γ-point phonons, permittivity and Born charges with their ground state (6 atoms, 160 k-points, 972-point k-mesh for the density and further k-points of its own for the field's response): 88 s on 16 vCPUs (AMD EPYC).", "pydefect, finite-size charge corrections, 6 runs: 3 to 4 s each on 4 vCPUs (AMD EPYC), summing to 22 s.", "Its runs, timed or not, include those on the perfect crystal, and the semilocal search for the defect's structures."]}}